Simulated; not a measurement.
{"formula": "EuHgSn", "space_group": "P6_3mc", "property": "vacancy", "of": {"defect": "Sn vacancy", "charge": 0}, "method": {"name": "r²SCAN supercell, relaxed in a fixed cell", "program": "dft", "known_error": "In 25 pure metals the vacancy's energy was 0.3 eV from the measured one on average and up to 1.1 eV off; no alloy or metallic compound was checked, and of magnetic compounds only two oxides, whose O vacancies were 0.3 and 0.9 eV too high."}, "notes": ["It is in a ferromagnetic supercell of 48 atoms that repeats every 9.8 Å.", "Without a U, a semilocal functional misjudges the 4f shell of Eu. So a vacancy that changes the number of 4f electrons may be 1 eV or more off, and in an oxide one that adds to them is probably too cheap.", "In the compound the chemical potential of Sn is at most its element's, and wherever it is lower, the vacancy costs less by as much.", "The values leave out spin–orbit coupling.", "The remaining notes are on the crystal's structure and ground state.", "r²SCAN puts Eu's filled 4f levels too high, which narrows the gap of a compound of divalent Eu or closes it, and its volume can be 5% too small.", "r²SCAN can choose the wrong magnetic order in a metal."], "caution": "The crystal's structure or ground state is in some doubt; see the notes after the results.", "values": {"formation_energy_with_its_atom_put_in_its_element_eV": 1.51, "the_same_with_no_atom_moved_eV": 1.87, "element_as": "grey Sn (space group Fd-3m)", "change_of_net_moment_muB": -0.1}, "structure": {"cell": {"a": 4.919, "c": 7.916}, "sites": [["Eu", "2a", 0, 0, 0], ["Hg", "2b", "1/3", "2/3", 0.1946], ["Sn", "2b", "1/3", "2/3", 0.7841]], "relaxed_in": "r²SCAN", "starting_structure": "a calculated one from the Materials Project"}, "ground_state": {"method": "r²SCAN", "program": "dft", "energy_above_hull_meV_per_atom": 0, "magnetic_order": "ferromagnetic", "kind_of_order_is_decided_in_this_method": false}, "notes_on_the_results": {"notes": ["Relaxing moves the nearest atoms: 4 Hg by between 0.33 Å inwards and 0.36 Å outwards; 3 Eu by 0.20 Å inwards.", "A learned potential (PET-OMat) gave DFT its first guess, and found no other low minimum by pushing the atoms around this vacancy. From the undistorted crystal, DFT reached the same energy.", "The remaining notes are on the crystal's structure and ground state.", "Learned potentials relaxed some other structures of this formula and put them higher, and DFT didn't calculate them, so one may still be lower.", "The magnetic order is undecided, since the lowest states are too close to rank with confidence.", "Spin–orbit coupling takes the ground state's density of states at the Fermi level from 0.14 to 0.18 per eV per atom."]}, "run_times": {"this_property": ["The learned potential PET-OMat, relaxations of a supercell with a vacancy (47 atoms, 1 defect position): 34 s on 16 vCPUs (AMD EPYC).", "r²SCAN relaxation in a fixed cell, 3 runs (18 k-points, spin-polarised): from 2.1 min (47 atoms, 5 steps) to 2.9 min (47 atoms, 7 steps) on 16 vCPUs (AMD EPYC), summing to 7.4 min.", "r²SCAN single point, 2 runs (6 atoms, spin-polarised): 20 s (144 k-points) and 62 s (1,152 k-points) on 4 vCPUs (AMD EPYC).", "r²SCAN single point, 2 runs (47 atoms, spin-polarised): 79 s (18 k-points) and 4.5 min (144 k-points) on 16 vCPUs (AMD EPYC).", "Together these used 3.8 vCPU-hours.", "Its runs, timed or not, include those on the perfect crystal, but not any shared ones behind its element's energy."]}}